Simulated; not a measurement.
{"formula": "Rh5IrPt6", "space_group": "Immm", "property": "Bader charges", "method": {"name": "r²SCAN, with Bader's analysis of the density", "program": "our DFT code", "known_error": "In our tests on over 100 crystals, our DFT code's and VASP's mean charges of an element differed by 0.01 e in the median, and by about 0.3 e at most, in perchlorates, where our DFT code's match a calculation with all the electrons."}, "notes": ["A Bader charge is not an oxidation state: in a salt it's usually smaller, and in an alloy it also counts how the atoms share the space.", "Our own script averages the atoms' charges, and gives any maximum of the density on a bond between two like atoms of a non-metal or metalloid to those atoms.", "Electrons between the atoms, as in an electride, count as an atom's unless the density has a maximum there.", "The values leave out spin–orbit coupling."], "caution": "The crystal's structure or ground state is in some doubt; see the notes after the results.", "structure": {"cell": {"a": 3.877, "b": 7.731, "c": 11.636}, "sites": [["Rh", "2a", 0, 0, 0], ["Rh", "4i", 0, 0, 0.3335], ["Rh", "4j", 0.5, 0, 0.1659], ["Ir", "2d", 0.5, 0, 0.5], ["Pt", "4h", 0, 0.2494, 0.5], ["Pt", "8l", 0, 0.2505, 0.1666]], "relaxed_in": "r²SCAN", "starting_structure": "a calculated one from the Alexandria database"}, "values": {"mean_charges_e": {"Rh": 0.19, "Ir": 0.08, "Pt": -0.17}, "mean_basin_volumes_Å3": {"Rh": 13.4, "Ir": 14.9, "Pt": 15.4}}, "ground_state": {"method": "r²SCAN", "program": "our DFT code", "energy_above_hull_meV_per_atom": 36, "magnetic_order": "none", "kind_of_order_is_decided_in_this_method": false}, "notes_on_the_results": {"notes": ["The remaining notes are on the crystal's structure and ground state.", "The magnetic order is undecided, since the lowest states are too close to rank with confidence."]}, "run_times": {"this_property": ["Our DFT code, r²SCAN single point with Bader charges (12 atoms, 540 k-points): 14 s on 16 vCPUs (Intel Xeon)."]}}